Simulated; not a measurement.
{"material": "amorphous Si₂Tb₂O₇ on GaN", "family": "amorphous insulators on GaN and silicon carbide", "design": {"channel": "GaN", "host": "Si", "guest": "Tb", "share": 0.5, "nitrogen": 0}, "what": "one cell of amorphous Si₂Tb₂O₇", "formula": "Tb20O70Si20", "method": "Quenched from the melt with the learned potential PET-MAD, which also gave the vibrations, and relaxed with its cell in r²SCAN (our DFT code). The gap with vibrations is from one snapshot, so its difference from the gap at rest is noisy. A gap is at Γ. It passes over one filled level for every 20 anions, and up to as many empty ones that are spread over fewer than ten atoms. The optical permittivity is from r²SCAN in VASP.", "check_against_measurements": {"summary": "Barriers for holes were compared with 18 photoemission values from three groups, mostly of simple oxides on GaN. A change of insulator within one group's values was 0.63 eV off, against 1.03 eV for predicting no change, but among the metal oxides alone it was hardly better than predicting no change. Barriers for electrons failed the same check (1.6 eV off, no better than no change), and oxynitrides, the interface's own dipole and the other properties are unchecked.", "properties": {"barrier for holes": {"bar": "missed, with an error in a change of 0.63 eV, where 0.5 was allowed and predicting no change gives 1.03", "least_change_taken_as_resolved": "0.65 eV"}}, "failed": {"barrier for electrons": "an error in a change of 1.63 eV, against a bar of 0.50 and 1.60 for predicting no change"}}, "known_limit": "Against 12 measured cases on GaN and SiC, ten of this method's conduction edges were within about 0.8 eV, as often high as low. MgO's was about 3 eV too low, and that of an oxide of Al and Ti 1.5 eV too high. So a change in the barrier for electrons between insulators was no better than predicting none. Where our DFT code holds a lanthanide's 4f shell in the core, it uses pslibrary's PAW files with an added f projector. That projector was set by agreement with VASP, so a repeat in VASP isn't wholly independent.", "caveats": ["The learned potential treated Tb as Y. DFT has Tb with its 4f shell in the core, so the edges leave out any 4f levels.", "By our own rule, a cell is partly crystallised if its cations' strongest Bragg peak is over half a perfect crystal's. Glassy ones have 0.15 to 0.4 of it, and some lie between.", "The hybrid's gaps of these glasses can miss those of real films by about 2 eV either way. Silica's is 9.9 eV against a measured 8.9 (Afanas'ev and Stesmans, 2000), and MgO's barriers on GaN are 2.3 eV for holes and 0.1 for electrons, against a measured 1.2 and 2.8 (Supardan and colleagues, 2019)."], "quench_ps": 14.1, "partly_crystallised": false, "density_g_cm3": 5.272, "optical_permittivity_zz": 3.011, "gap_ev": {"r2scan": 4.958, "hse06": 6.003, "dielectric_dependent_pbe0": 7.54, "dielectric_dependent_pbe0_with_vibrations": 7.378}, "cations": {"Si": {"anions_around": 4.05, "median_bond_angstrom": 1.632}, "Tb": {"anions_around": 7.1, "median_bond_angstrom": 2.359}}, "largest_force_left_ev_angstrom": 0.026, "structure_from_learned_potential": {"lattice_angstrom": [[11.54, 0.0, 0.0], [0.0, 11.54, 0.0], [0.0, 0.0, 11.54]], "sites_fractional": [["Si", 0.6228, 0.047, 0.2806], ["O", 0.8271, 0.9586, 0.933], ["O", 0.7319, 0.2163, 0.5046], ["Si", 0.9853, 0.035, 0.6171], ["O", 0.2249, 0.8611, 0.1341], ["O", 0.7812, 0.4324, 0.5475], ["O", 0.0662, 0.3469, 0.6705], ["Tb", 0.4496, 0.9471, 0.4674], ["O", 0.4137, 0.5499, 0.4408], ["O", 0.711, 0.7563, 0.8906], ["O", 0.4924, 0.5975, 0.6647], ["O", 0.1063, 0.0277, 0.2237], ["O", 0.4525, 0.7578, 0.4892], ["O", 0.6326, 0.1703, 0.755], ["Tb", 0.8435, 0.6242, 0.8301], ["Si", 0.9403, 0.9286, 0.4127], ["Tb", 0.1335, 0.172, 0.3513], ["O", 0.5334, 0.3806, 0.9557], ["Si", 0.1431, 0.4601, 0.4664], ["Tb", 0.2281, 0.2362, 0.6371], ["O", 0.7255, 0.1409, 0.2609], ["Si", 0.8434, 0.2196, 0.2433], ["Si", 0.1148, 0.1589, 0.9197], ["O", 0.0634, 0.3534, 0.413], ["Tb", 0.7684, 0.7748, 0.2821], ["O", 0.8197, 0.3605, 0.2621], ["O", 0.7616, 0.8424, 0.1096], ["O", 0.3111, 0.0807, 0.2038], ["O", 0.2491, 0.4152, 0.5421], ["Tb", 0.6882, 0.349, 0.6943], ["Tb", 0.795, 0.1274, 0.8518], ["O", 0.5289, 0.2506, 0.5771], ["O", 0.2872, 0.2066, 0.457], ["O", 0.8886, 0.0113, 0.5167], ["Si", 0.2917, 0.1991, 0.129], ["Si", 0.6671, 0.4146, 0.9476], ["O", 0.0601, 0.1435, 0.5664], ["Tb", 0.9963, 0.7092, 0.5864], ["O", 0.5693, 0.3419, 0.3795], ["O", 0.9245, 0.0429, 0.7403], ["O", 0.862, 0.2662, 0.713], ["Tb", 0.5369, 0.6743, 0.832], ["Si", 0.4881, 0.6876, 0.1381], ["O", 0.1411, 0.6484, 0.0538], ["O", 0.0402, 0.4371, 0.1514], ["Si", 0.2334, 0.9616, 0.2243], ["Si", 0.5015, 0.9572, 0.0575], ["Tb", 0.3402, 0.9768, 0.7933], ["Tb", 0.9124, 0.3926, 0.0283], ["O", 0.4767, 0.8298, 0.1178], ["Si", 0.0043, 0.6851, 0.0742], ["O", 0.1988, 0.5212, 0.3456], ["O", 0.5483, 0.0406, 0.1624], ["Tb", 0.2928, 0.7789, 0.9877], ["Tb", 0.9648, 0.5097, 0.3043], ["Si", 0.1698, 0.9003, 0.5281], ["O", 0.636, 0.9202, 0.3383], ["Tb", 0.3026, 0.6975, 0.3725], ["O", 0.9922, 0.8177, 0.0269], ["O", 0.9586, 0.6768, 0.2101], ["O", 0.2959, 0.906, 0.3436], ["O", 0.1988, 0.8761, 0.8603], ["O", 0.5475, 0.1148, 0.3882], ["O", 0.0397, 0.549, 0.4984], ["O", 0.748, 0.3042, 0.9124], ["O", 0.8886, 0.1943, 0.1123], ["O", 0.3629, 0.6531, 0.1979], ["O", 0.9198, 0.597, 0.0023], ["O", 0.392, 0.1711, 0.7342], ["O", 0.5134, 0.0143, 0.6302], ["O", 0.0176, 0.2665, 0.8906], ["O", 0.6255, 0.5998, 0.4853], ["Tb", 0.0194, 0.8952, 0.8478], ["O", 0.8833, 0.9423, 0.288], ["O", 0.6104, 0.9468, 0.9669], ["Tb", 0.9472, 0.9842, 0.1147], ["Tb", 0.3715, 0.3654, 0.3818], ["O", 0.2512, 0.2945, 0.2293], ["O", 0.7998, 0.5832, 0.3727], ["O", 0.7217, 0.4616, 0.0672], ["O", 0.1753, 0.7621, 0.5101], ["O", 0.4728, 0.4264, 0.1821], ["O", 0.2821, 0.9646, 0.5778], ["O", 0.675, 0.4997, 0.8315], ["O", 0.4143, 0.2357, 0.0751], ["O", 0.6027, 0.6576, 0.2158], ["O", 0.3899, 0.9903, 0.9834], ["O", 0.3171, 0.4317, 0.009], ["Si", 0.4343, 0.3745, 0.0549], ["Si", 0.5161, 0.1447, 0.6782], ["O", 0.1921, 0.1981, 0.0298], ["O", 0.4162, 0.8058, 0.8304], ["O", 0.8158, 0.6399, 0.6156], ["O", 0.4787, 0.6383, 0.0072], ["Si", 0.6048, 0.23, 0.455], ["O", 0.1814, 0.1298, 0.8016], ["Si", 0.9743, 0.3373, 0.7711], ["Si", 0.4936, 0.6255, 0.5299], ["Tb", 0.2188, 0.501, 0.1435], ["Si", 0.7277, 0.8676, 0.9767], ["O", 0.924, 0.4515, 0.8295], ["O", 0.0834, 0.9553, 0.4257], ["O", 0.0667, 0.9156, 0.634], ["O", 0.9365, 0.1832, 0.3421], ["Si", 0.7597, 0.5671, 0.5104], ["O", 0.0324, 0.0559, 0.9611], ["O", 0.9072, 0.7966, 0.4441], ["Tb", 0.9113, 0.2752, 0.5147], ["Tb", 0.6477, 0.4705, 0.2507], ["O", 0.9769, 0.7309, 0.7681]]}, "structure_after_r2scan": {"lattice_angstrom": [[11.561, 0.017, -0.316], [0.017, 11.555, 0.116], [-0.316, 0.116, 11.469]], "sites_fractional": [["Si", 0.6251, 0.044, 0.2863], ["O", 0.8156, 0.9598, 0.926], ["O", 0.7335, 0.213, 0.5111], ["Si", 0.99, 0.0357, 0.6115], ["O", 0.2458, 0.837, 0.1848], ["O", 0.7713, 0.4347, 0.5424], ["O", 0.0737, 0.3551, 0.6722], ["Tb", 0.4466, 0.9557, 0.4815], ["O", 0.4171, 0.5547, 0.4297], ["O", 0.7038, 0.7606, 0.8799], ["O", 0.4992, 0.6116, 0.6514], ["O", 0.1028, 0.0213, 0.211], ["O", 0.4489, 0.7656, 0.4699], ["O", 0.644, 0.1698, 0.7618], ["Tb", 0.8374, 0.6319, 0.8174], ["Si", 0.9317, 0.935, 0.4103], ["Tb", 0.1315, 0.1702, 0.3539], ["O", 0.5328, 0.3679, 0.9525], ["Si", 0.1494, 0.4612, 0.4673], ["Tb", 0.2314, 0.239, 0.6435], ["O", 0.7197, 0.1445, 0.2622], ["Si", 0.8396, 0.2176, 0.2412], ["Si", 0.1102, 0.1605, 0.9222], ["O", 0.0708, 0.3526, 0.4133], ["Tb", 0.762, 0.7734, 0.2833], ["O", 0.8232, 0.3564, 0.2726], ["O", 0.7624, 0.8393, 0.1027], ["O", 0.3116, 0.0727, 0.2133], ["O", 0.259, 0.4163, 0.5459], ["Tb", 0.6918, 0.3503, 0.6967], ["Tb", 0.8223, 0.1379, 0.8577], ["O", 0.5292, 0.2414, 0.5795], ["O", 0.2877, 0.2043, 0.4653], ["O", 0.8843, 0.0146, 0.5136], ["Si", 0.2946, 0.1927, 0.1355], ["Si", 0.6624, 0.4151, 0.9451], ["O", 0.061, 0.1483, 0.5652], ["Tb", 0.0071, 0.7121, 0.5848], ["O", 0.5665, 0.3379, 0.3841], ["O", 0.9308, 0.0471, 0.733], ["O", 0.8698, 0.2743, 0.7079], ["Tb", 0.5285, 0.6782, 0.8276], ["Si", 0.4921, 0.6727, 0.1344], ["O", 0.1414, 0.6484, 0.0547], ["O", 0.0424, 0.4335, 0.1502], ["Si", 0.2274, 0.9608, 0.2377], ["Si", 0.499, 0.9465, 0.0634], ["Tb", 0.3318, 0.9768, 0.7987], ["Tb", 0.9112, 0.4011, 0.0197], ["O", 0.4803, 0.8163, 0.1205], ["Si", 0.0059, 0.6867, 0.0728], ["O", 0.198, 0.522, 0.3437], ["O", 0.547, 0.0312, 0.1663], ["Tb", 0.2887, 0.7821, 0.0016], ["Tb", 0.9695, 0.5109, 0.3013], ["Si", 0.1785, 0.9065, 0.5103], ["O", 0.6453, 0.9177, 0.3445], ["Tb", 0.2947, 0.7054, 0.3518], ["O", 0.9967, 0.8212, 0.0266], ["O", 0.9684, 0.6783, 0.2088], ["O", 0.2698, 0.9307, 0.3787], ["O", 0.1906, 0.8881, 0.8791], ["O", 0.5498, 0.1092, 0.3912], ["O", 0.0466, 0.5484, 0.4979], ["O", 0.7508, 0.315, 0.9017], ["O", 0.875, 0.1964, 0.1082], ["O", 0.3668, 0.6381, 0.1865], ["O", 0.9169, 0.6021, 0.9985], ["O", 0.3999, 0.1676, 0.743], ["O", 0.5188, 0.009, 0.6471], ["O", 0.0199, 0.2754, 0.8909], ["O", 0.6312, 0.6201, 0.4749], ["Tb", 0.0133, 0.8973, 0.8437], ["O", 0.8723, 0.9477, 0.2826], ["O", 0.5964, 0.9389, 0.9661], ["Tb", 0.9342, 0.9801, 0.11], ["Tb", 0.3723, 0.3644, 0.3903], ["O", 0.2585, 0.2896, 0.2321], ["O", 0.8049, 0.5828, 0.37], ["O", 0.722, 0.4552, 0.0681], ["O", 0.1755, 0.7666, 0.4974], ["O", 0.4777, 0.4194, 0.1738], ["O", 0.2834, 0.9637, 0.5911], ["O", 0.6652, 0.5045, 0.8309], ["O", 0.4131, 0.2264, 0.0774], ["O", 0.6082, 0.6473, 0.2167], ["O", 0.3776, 0.9782, 0.9982], ["O", 0.3141, 0.4205, 0.0003], ["Si", 0.4344, 0.3647, 0.0488], ["Si", 0.5229, 0.1406, 0.6902], ["O", 0.1878, 0.19, 0.0384], ["O", 0.3962, 0.8003, 0.8382], ["O", 0.8254, 0.6391, 0.6104], ["O", 0.4882, 0.6262, 0.0037], ["Si", 0.6046, 0.2246, 0.4605], ["O", 0.1801, 0.1328, 0.8096], ["Si", 0.9802, 0.3483, 0.7667], ["Si", 0.4979, 0.6355, 0.5145], ["Tb", 0.2232, 0.4915, 0.1382], ["Si", 0.719, 0.8681, 0.9693], ["O", 0.9263, 0.4611, 0.8207], ["O", 0.0723, 0.9681, 0.4213], ["O", 0.0722, 0.9168, 0.6266], ["O", 0.9374, 0.1776, 0.3405], ["Si", 0.7616, 0.5707, 0.5047], ["O", 0.0128, 0.0676, 0.9549], ["O", 0.9058, 0.8009, 0.4416], ["Tb", 0.9094, 0.281, 0.5082], ["Tb", 0.6504, 0.4606, 0.2522], ["O", 0.9795, 0.7318, 0.7677]]}, "run_times": ["r²SCAN and HSE06 on the channel's crystal in our DFT code (4 atoms): 11 s on 16 vCPUs (Intel Xeon).", "melt, quench and vibrations of the glass with PET-MAD, 6 runs (110 atoms): 1,655 to 3,302 s each on 4 vCPUs (AMD EPYC).", "r²SCAN relaxation of the glass in our DFT code, 6 runs (110 atoms): 213 to 869 s each on 16 vCPUs (AMD EPYC, Intel Xeon).", "levels of the glass in our DFT code, once with HSE06 and twice with dielectric-dependent PBE0, 6 runs (110 atoms): 219 to 631 s each on 16 vCPUs (AMD EPYC, Intel Xeon).", "melt and quench of the insulator on the channel with PET-MAD, 10 runs (287 atoms): 1,121 to 1,557 s each on 16 vCPUs (AMD EPYC, Intel Xeon).", "r²SCAN relaxation of the stack in our DFT code, 10 runs (377 atoms): 394 to 1,197 s each on 16 vCPUs (Intel Xeon)."]}